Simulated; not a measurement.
{"formula": "CsNaPtBr6", "space_group": "P312", "property": "orbital make-up of the electronic states", "method": {"name": "r²SCAN+rVV10, with Löwdin's projections of the states", "program": "our DFT code", "known_error": "In our tests on 61 crystals, our DFT code and VASP agreed within 0.05 eV on a centre and 1 point on a share nine times in ten, but another choice of orbitals often changes a share by 10 to 60% of itself, and typically moves a centre by 0.1 eV, or by 0.3 for an early metal's d and 0.7 for a metal's p."}, "notes": ["Our DFT code projects the states on free atoms' orbitals, made orthogonal by Löwdin's method, and our own script averages over energy, so counts and shares are approximate.", "A shell's centre is the mean energy of the middle 80% of its filled states, over all its element's atoms, and its marks are the means around their 10% and 90% points. Its count includes its share of the bonds, so a formally empty shell has one too.", "Energies are from the valence-band top, and states are counted down to −12 eV, or −17 for Cs 5p and Br 4p. A shell may have gaps between its marks, so its centre is a mean and needn't be a level. Weight in a distant band can pull a mark far out, and the centre too.", "The shares of the highest filled and the lowest empty state are means over any states that are degenerate with them. Those within 0.3 eV can differ, since a flatter band nearby can outweigh that state.", "The rest of the states lies in shells that aren't named, such as most elements' outer s, or in no orbital, as between the atoms. Most metals' empty p shells aren't projected on, so their neighbours' counts and shares take in part of that weight.", "The empty d shell of Cs isn't projected on, so the other atoms' shares take in part of that weight.", "These states are calculated without spin–orbit coupling, which would split Br 4p, Cs 5p and Pt 5d.", "The remaining notes are on the crystal's structure and ground state.", "In our tests on compounds of Rh, Ir, Pd, Pt or Au with oxygen or a halogen, the gap in r²SCAN+rVV10 was typically 30 to 50% narrower than HSE06's, which may itself be too wide.", "With spin–orbit coupling a gap in r²SCAN+rVV10 is usually too narrow, so it needn't be nearer the real one than the gap without."], "values": {"filled_shells": {"Cs 5p": {"electrons_per_atom": 6.0, "centre_eV": -6.85, "lower_mark_eV": -6.9, "upper_mark_eV": -6.7}, "Pt 5d": {"electrons_per_atom": 8.2, "centre_eV": -3.2, "lower_mark_eV": -4.4, "upper_mark_eV": -0.4}, "Br 4p": {"electrons_per_atom": 5.4, "centre_eV": -1.28, "lower_mark_eV": -3.9, "upper_mark_eV": -0.1}}, "shares_within_0.3_eV_of_the_valence_band_top_percent": {"Br 4p": 91, "Pt 5d": 9, "the rest": 1}, "shares_within_0.3_eV_of_the_conduction_band_bottom_percent": {"Br 4p": 59, "Pt 5d": 35, "the rest": 6}, "shares_of_the_highest_filled_state_percent": {"Br 4p": 89, "Pt 5d": 11}, "shares_of_the_lowest_empty_state_percent": {"Br 4p": 58, "Pt 5d": 36, "the rest": 6}}, "structure": {"cell": {"a": 7.036, "c": 7.825}, "sites": [["Cs", "1a", 0, 0, 0], ["Na", "1d", "1/3", "2/3", 0.5], ["Pt", "1f", "2/3", "1/3", 0.5], ["Br", "6l", 0.3835, 0.0438, 0.6855]], "relaxed_in": "r²SCAN+rVV10", "starting_structure": "a calculated one from the Alexandria database"}, "ground_state": {"method": "r²SCAN+rVV10", "program": "our DFT code", "energy_above_hull_meV_per_atom": 105, "magnetic_order": "none"}, "notes_on_the_results": {"notes": ["The highest energy at which Cs 5p holds most of the states is −6.80 eV, and the next band begins 2.15 eV above that."]}, "run_times": {"this_property": ["Our DFT code, r²SCAN+rVV10 single point with density of states (9 atoms, 4×4×4 k-mesh, 567-point k-mesh for the density of states): 12 s on 16 vCPUs (AMD EPYC)."]}}